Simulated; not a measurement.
{"formula": "Pb8MnSi6O21", "space_group": "R-3c", "property": "orbital make-up of the electronic states", "method": {"name": "r²SCAN+U (U = 1.7 eV on Mn), with Löwdin's projections of the states", "program": "our DFT code", "known_error": "In our tests on eleven compounds of Cr to Ni, VASP's U, which acts on other orbitals than our DFT code's, gave the d states 1 to 9 points more of the valence edge, in one made the lowest empty state another band's, and moved the d states' centre up by up to 0.4 eV and the anion's p down by up to 0.6 in the five where those were compared, while another choice of orbitals often changes a share by 10 to 60% of itself."}, "notes": ["Our DFT code projects the states on free atoms' orbitals, made orthogonal by Löwdin's method, and our own script averages over energy, so counts and shares are approximate.", "A shell's centre is the mean energy of the middle 80% of its filled states, over all its element's atoms, and its marks are the means around their 10% and 90% points. Its count includes its share of the bonds, so a formally empty shell has one too.", "What a shell has below the lowest energy that is counted, as in the 2s bands of N, O and F, is left out, so its count can be short.", "Energies are from the valence-band top, and states are counted down to −12 eV, or −17 for Pb 6s. A shell may have gaps between its marks, so its centre is a mean and needn't be a level. Weight in a distant band can pull a mark far out, and the centre too.", "The U lowers the filled states of the shell that it acts on and raises the empty ones, so these figures depend on its size.", "The shares of the highest filled and the lowest empty state are means over any states that are degenerate with them. Those within 0.3 eV can differ, since a flatter band nearby can outweigh that state.", "The rest of the states lies in shells that aren't named, such as most elements' outer s, or in no orbital, as between the atoms. Most metals' empty p shells aren't projected on, so their neighbours' counts and shares take in part of that weight.", "These states are calculated without spin–orbit coupling, which would split Pb 6p.", "The remaining notes are on the crystal's structure and ground state.", "In our tests on oxides of divalent Mn or Ni, the gap in r²SCAN with a U was mostly too narrow, by up to 1.8 eV.", "r²SCAN+U can choose the wrong magnetic order, or give one to a crystal that really has none."], "caution": "The crystal's structure or ground state is in some doubt; see the notes after the results.", "structure": {"cell": {"a": 9.843, "c": 38.44}, "sites": [["Pb", "12c", 0, 0, 0.1628], ["Pb", "36f", 0.0211, 0.2573, 0.4604], ["Mn", "6a", 0, 0, 0.25], ["Si", "36f", -0.004, 0.398, 0.9511], ["O", "18e", 0.387, 0, 0.25], ["O", "36f", -0.047, 0.3786, 0.1823], ["O", "36f", 0.0394, 0.186, 0.2121], ["O", "36f", 0.0613, 0.4767, 0.057]], "relaxed_in": "r²SCAN+U (U = 1.7 eV on Mn)", "starting_structure": "a calculated one from the Materials Project"}, "values": {"filled_shells": {"Pb 6s": {"electrons_per_atom": 1.8, "centre_eV": -5.91, "lower_mark_eV": -8.3, "upper_mark_eV": -1.2}, "Pb 6p": {"electrons_per_atom": 1.0, "centre_eV": -3.6, "lower_mark_eV": -6.0, "upper_mark_eV": -1.5}, "Mn 3d": {"electrons_per_atom": 5.2, "centre_eV": -1.92, "lower_mark_eV": -4.4, "upper_mark_eV": -0.1}, "Si 3p": {"electrons_per_atom": 0.9, "centre_eV": -5.07, "lower_mark_eV": -7.4, "upper_mark_eV": -2.9}, "O 2p": {"electrons_per_atom": 5.1, "centre_eV": -3.42, "lower_mark_eV": -6.7, "upper_mark_eV": -1.5}}, "shares_within_0.3_eV_of_the_valence_band_top_percent": {"Mn 3d": 49, "O 2p": 45, "Pb 6s": 1, "Pb 6p": 1, "Si 3p": 1, "the rest": 3}, "shares_within_0.3_eV_of_the_conduction_band_bottom_percent": {"Pb 6p": 60, "O 2p": 15, "Pb 6s": 11, "Si 3p": 1, "the rest": 13}, "shares_of_the_highest_filled_state_percent": {"O 2p": 47, "Mn 3d": 47, "Pb 6p": 1, "Pb 6s": 1, "the rest": 3}, "shares_of_the_lowest_empty_state_percent": {"Pb 6p": 59, "O 2p": 16, "Pb 6s": 7, "Si 3p": 1, "the rest": 16}, "other_spins_edge_below_the_valence_band_top_eV": 0.63, "other_spins_edge_above_the_conduction_band_bottom_eV": 0.01, "top_and_bottom_have_opposite_spins": false}, "ground_state": {"method": "r²SCAN+U", "program": "our DFT code", "energy_above_hull_meV_per_atom": 0, "magnetic_order": "ferromagnetic", "kind_of_order_is_decided_in_this_method": false}, "notes_on_the_results": {"notes": ["The remaining notes are on the crystal's structure and ground state.", "The crystal's relaxation moved far from the starting structure.", "The magnetic order is undecided, since the lowest states are too close to rank with confidence. The spins lie 8.6 Å or more apart and hardly couple, so they would be paramagnetic at all but the lowest temperatures.", "The gap depends on the order: in r²SCAN+U and on the same k-points, another state, with opposed spins and no net moment, has a gap that is 0.06 eV wider."]}, "run_times": {"this_property": ["Our DFT code, r²SCAN+U single point with density of states (72 atoms, 3×3×3 k-mesh, 7×7×7 k-mesh for the density of states, spin-polarised): 6.3 min on 16 vCPUs (AMD EPYC)."]}}